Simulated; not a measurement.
{"formula": "LaAlO3", "space_group": "R-3c", "property": "a dopant's or impurity's charge states, levels and formation energy", "of": {"defect": "Zr on La's site"}, "series": ["Guests on La's site in LaAlO3 (R-3c)", "Zr on La's site in different crystals"], "results": {"r²SCAN": {"method": {"name": "r²SCAN supercell at one k-point, searched from several starting structures in PBEsol, corrected for its size, and set against HSE06's band edges, with the energies of the states that are stable or nearly so from a larger supercell of 200 atoms", "program": "VASP 6.6.1 for the supercells and the alignment of the band edges, and our DFT code for the host's permittivities, gap in HSE06 and competing phases, with our own scripts for the search, the relaxations and the size correction", "known_error": "As it's run here, against 33 measured levels of 4d and 5d metals on a site (21 in Si or Ge), this method was 0.18 eV off on average, or 14% of the gap (35% at worst), and mostly too high, where guessing mid-gap is 26% off. Any that it didn't find in the gap (5) count as at its edge. That passed our mark. As it's run here, 16 levels of single donors were 0.12 eV from measured ones on average, or 39% of their mean depth. It gave no value for 4 more, which may be the harder ones. The tests of the method as it's run here weren't blind: the calculation, and our rules for which values count, were refined after results on those cases had been seen, though nothing was fitted to them. With earlier builds and no larger supercell, a blind test missed our pass mark on 20 donors, whose depths were 0.15 eV from measured ones on average (75% of the mean depth). Formation energies were checked only for 8 interstitial 3d metals in Si, and were 0.43 eV (16%) from measured ones on average, and mostly too low.", "formation_energies": "They are VASP's, all lowered by 0.07 eV, which is our DFT code's difference from it on single points at a charge of +1, each with its own elements. That is because VASP's PAW files here are lighter."}, "values": {"host_band_gap_in_HSE06_eV": 5.32, "stable_charges": [1, 0, -1], "transition_levels": [{"charges": "+1/0", "above_valence_band_eV": 4.45, "below_conduction_band_eV": 0.87}, {"charges": "0/-1", "above_valence_band_eV": 5.3, "below_conduction_band_eV": 0.02}], "formation_energy_with_fermi_level_at_valence_band_top_eV": {"+1": -2.1, "0": 2.35, "-1": 7.64}, "formation_energy_with_fermi_level_in_mid_gap_eV": 0.56, "growth_for_these_energies": {"favours_the_defect": "most", "chemical_potentials_from_elements_at_0_K_eV": {"Zr": -0.87, "La": -2.0}, "in_equilibrium_with": ["solid ZrAl₂ from the Materials Project", "solid Al₂O₃ from the Materials Project", "solid ZrO₂ from the Materials Project"]}, "unpaired_electrons": {"+1": 0, "0": 1, "-1": null}, "capture_of_a_carrier": {"charge_before": 0, "captures": "hole", "zero_phonon_line_eV": 4.45, "relaxation_energy_eV": 1.13, "mean_phonon_energy_meV": 56, "huang_rhys_factor": 20.1, "classical_barrier_to_nonradiative_capture_eV": 2.44, "emission_peak_if_radiative_eV": 3.32, "emission_width_at_300_K_eV": 0.66}}, "bader_charges": {"method": "Bader's partition of r²SCAN's density in our DFT code, on VASP's structures and spins, in units of e. They are usually much smaller than formal charges.", "by_the_cell's_charge": {"+1": {"guest": 2.65, "atom_that_it_replaces": 2.15, "nearest_neighbours": [{"element": "O", "count": 7, "mean_charge": -1.55, "in_the_perfect_crystal": -1.58}]}, "0": {"guest": 2.19, "atom_that_it_replaces": 2.15, "nearest_neighbours": [{"element": "O", "count": 6, "mean_charge": -1.57, "in_the_perfect_crystal": -1.58}]}, "−1": {"guest": 1.96, "atom_that_it_replaces": 2.15, "nearest_neighbours": [{"element": "O", "count": 6, "mean_charge": -1.58, "in_the_perfect_crystal": -1.58}]}}}, "second_code": {"method": "Our DFT code repeated the stable states in r²SCAN as single points on VASP's structures and spins, with its own PAW files and its own energies of the elements. It then searched each for a lower electronic state, with the spin free and the atoms held. The structures, the band edges, any change in a larger supercell and any hydrogen-like estimate are taken from the first calculation, so those aren't checked.", "levels_above_valence_band": {"(+1/0)": {"VASP_eV": 4.45, "dft_eV": 4.45, "difference_as_percent_of_the_gap": 0.1}, "(0/−1)": {"VASP_eV": 5.3, "dft_eV": 5.29, "difference_as_percent_of_the_gap": -0.2}}, "formation_energy_from_the_elements_in_mid_gap": {"VASP_eV": 1.77, "dft_eV": 1.7, "difference_as_percent": -4.2}, "search_by_charge": {"+1": "It found no state more than 0.05 eV lower.", "0": "It found no state more than 0.05 eV lower.", "−1": "It found no state more than 0.05 eV lower."}}, "g0w0": {"method": "Our DFT code ran G₀W₀ from r²SCAN, without spin–orbit coupling, on the host's own cell, with a k-mesh of 3×3×3, and on the defect's closed shells, with the supercell's 80 sites and one k-point. A closed shell's quasiparticle gives the level with the atoms held, and our own code corrects that for the cell's size, taking its charge as a point. VASP's energy of the relaxation that follows is added where an electron leaves, and subtracted where one arrives. A level that takes several electrons at once is the mean of its steps. These levels weren't converged in the cell's size or checked against measurements, and a d or f level can depend strongly on the functional from which G₀W₀ starts.", "host's_gap_eV": 5.89, "levels": {"(+1/0)": {"r²SCAN's_level_as_percent_of_HSE06's_gap": 84, "G₀W₀'s_level_above_its_valence_band_eV": 4.75, "as_percent_of_its_gap": 81, "steps": [{"from_charge": 1, "to_charge": 0, "G₀W₀'s_level_with_the_atoms_held_eV": 5.71, "r²SCAN's_relaxation_energy_eV": 1.06, "change_in_a_larger_supercell_eV": 0.1}]}, "(0/−1)": {"r²SCAN's_level_as_percent_of_HSE06's_gap": 100, "doubt": "Our DFT code warned of this quasiparticle, or it mixes several of r²SCAN's orbitals.", "G₀W₀'s_level_above_its_valence_band_eV": 5.72, "as_percent_of_its_gap": 97, "steps": [{"from_charge": -1, "to_charge": 0, "G₀W₀'s_level_with_the_atoms_held_eV": 5.2, "r²SCAN's_relaxation_energy_eV": 0.52, "change_in_a_larger_supercell_eV": 0.01}]}}}}, "HSE06": {"method": {"name": "HSE06 supercell at one k-point, with the atoms relaxed from where r²SCAN left them after a search in PBEsol, and also from where the other hybrid did, and corrected for its size, with r²SCAN's changes of energy in a larger supercell of 200 atoms", "program": "Our DFT code, after the semilocal runs in VASP 6.6.1, with our own scripts for the search, the relaxations and the size correction", "known_error": "As it's run here, against 33 measured levels of 4d and 5d metals on a site (21 in Si or Ge), this method was 0.12 eV off on average, or 10% of the gap (32% at worst), and mostly too high, where guessing mid-gap is 26% off. Any that it didn't find in the gap (6) count as at its edge. That passed our mark. As it's run here, 19 levels of single donors were 0.10 eV from measured ones on average, or 32% of their mean depth. It gave no value for 1 more, which may be the harder ones. The tests of the method as it's run here weren't blind: the calculation, and our rules for which values count, were refined after results on those cases had been seen, though nothing was fitted to them. With an earlier build of VASP, no larger supercell and the atoms held, a blind test missed our pass mark on 20 donors, whose depths were 0.13 eV from measured ones on average (59% of the mean depth)."}, "values": {"host_band_gap_eV": 5.48, "stable_charges": [1, 0, -1], "transition_levels": [{"charges": "+1/0", "above_valence_band_eV": 4.48, "below_conduction_band_eV": 1.0}, {"charges": "0/-1", "above_valence_band_eV": 5.41, "below_conduction_band_eV": 0.07}], "capture_of_a_carrier": {"charge_before": 0, "captures": "hole", "zero_phonon_line_eV": 4.48, "relaxation_energy_eV": 1.22, "mean_phonon_energy_meV": 57, "huang_rhys_factor": 21.2, "classical_barrier_to_nonradiative_capture_eV": 2.18, "emission_peak_if_radiative_eV": 3.26, "emission_width_at_300_K_eV": 0.69}}}, "DD-RSH-CAM": {"method": {"name": "DD-RSH-CAM supercell at one k-point, with the atoms relaxed from where r²SCAN left them after a search in PBEsol, and corrected for its size, with r²SCAN's changes of energy in a larger supercell of 200 atoms", "program": "Our DFT code, after the semilocal runs in VASP 6.6.1, with our own scripts for the search, the relaxations and the size correction", "known_error": "As it's run here, against 31 measured levels of 4d and 5d metals on a site (21 in Si or Ge), this method was 0.17 eV off on average, or 13% of the gap (32% at worst), and mostly too high, where guessing mid-gap is 25% off. Any that it didn't find in the gap (6) count as at its edge. That passed our mark. It gave no value for 2 more. As it's run here, 20 levels of single donors were 0.15 eV from measured ones on average, or 50% of their mean depth, and mostly too deep. The tests of the method as it's run here weren't blind: the calculation, and our rules for which values count, were refined after results on those cases had been seen, though nothing was fitted to them. With an earlier build of VASP, no larger supercell and the atoms held, a blind test missed our pass mark on 17 donors, whose depths were 0.19 eV from measured ones on average (79% of the mean depth)."}, "values": {"host_band_gap_eV": 6.42, "stable_charges": [1, 0, -1], "transition_levels": [{"charges": "+1/0", "above_valence_band_eV": 5.06, "below_conduction_band_eV": 1.35}, {"charges": "0/-1", "above_valence_band_eV": 6.15, "below_conduction_band_eV": 0.27}], "capture_of_a_carrier": {"charge_before": 0, "captures": "hole", "zero_phonon_line_eV": 5.06, "relaxation_energy_eV": 1.22, "mean_phonon_energy_meV": 63, "huang_rhys_factor": null, "classical_barrier_to_nonradiative_capture_eV": 3.03, "emission_peak_if_radiative_eV": 3.85, "emission_width_at_300_K_eV": 0.71}}}}, "agreement": "The functionals r²SCAN, HSE06 and DD-RSH-CAM agree that this defect can turn positive (a donor level) or negative (an acceptor level), and that it is stable at a charge of +1, 0 and −1. A level counts here however deep it is, and needn't dope the crystal. Of the levels that can be compared, (+1/0) differs most: r²SCAN, HSE06 and DD-RSH-CAM put it 84%, 82% and 79% of the way up their gaps, and differ by 5% of the gap. These results aren't independent: the hybrids start from r²SCAN's structures and spins, or from each other's, and try no other charge, and r²SCAN takes HSE06's band edges. At a charge of −1 their spins differ, with a net moment of 0 μB in r²SCAN, 0 μB in HSE06 and 2 μB in DD-RSH-CAM.", "formation_energy_from_the_elements_in_mid_gap": {"about": "The guest comes from its element at 0 K, and any atom that it replaces returns to its own, so no compound limits their chemical potentials. The Fermi level is in the middle of HSE06's gap, and each method has its own lowest charge there. The elements have r²SCAN's structures and magnetic orders in each method, but for weak moments and moves worth under 0.05 eV, and any change that r²SCAN found in a larger supercell is added in each. Unless it's noted otherwise, the r²SCAN and rev-vdW-DF2 values are VASP's, shifted by our DFT code's difference from it on single points in r²SCAN. The HSE06 value comes from the same code and supercells as its levels, with no dispersion forces. The rev-vdW-DF2 value comes from single points in VASP on r²SCAN's structures and spins, at each charge within 0.5 eV of the lowest in r²SCAN. HSE06's and rev-vdW-DF2's formation energies haven't been checked against measurements. HSE06's value rests on elemental La and Zr, and a hybrid is poorly suited to a metal with partly filled d bands.", "r²SCAN": {"program": "VASP, shifted towards our DFT code", "charge": 1, "energy_eV": 1.7}, "HSE06": {"program": "our DFT code", "charge": 1, "energy_eV": 1.67, "by_charge_with_fermi_level_at_valence_band_top_eV": {"+1": -1.07, "0": 3.41, "−1": 8.81}}, "rev-vdW-DF2": {"program": "VASP, shifted towards our DFT code", "charge": 1, "energy_eV": 1.68}, "agreement": {"on_the_sign": "they agree", "spread_eV": 0.03, "spread_as_percent_of_the_mean_size": 2}}, "explaining_quantities": {"about": "These are for the first supercell, and the charges that came out stable, except those whose energy is only an estimate. Each functional relaxes from the last one's structure, and stops once it's predicted to gain under 8 meV more (16 in r²SCAN, after its first step), so distances may be a few hundredths of an Å off its own minimum, or still the last one's. One k-point can split bonds that should be equal, by as much as 6% for a soft centre in a narrow gap, and so a splitting of that size doesn't show a real distortion. A guest's move off its site may be false too. Orbitals are Kohn–Sham ones at the supercell's one k-point, which misses the band edges, and count from that functional's own valence-band top with no correction for the cell's charge, so they aren't transition levels. The nearest atoms needn't all be bonded.", "host_band_edges_on_r²SCAN's_structure_with_the_mean_potentials_aligned": {"r²SCAN": {"valence_band_top_eV": 0.0, "conduction_band_bottom_eV": 4.39}, "HSE06": {"valence_band_top_eV": -0.78, "conduction_band_bottom_eV": 4.54}}, "host_static_permittivity_in_r²SCAN_principal_values": [26.1, 26.1, 29.2], "r²SCAN": {"moments_and_shares": "within VASP's atomic spheres", "nearest_atoms_of_the_replaced_atom_Å": {"O": [2.52, 2.52, 2.52, 2.68, 2.68, 2.68, 2.68, 2.68, 2.68, 2.84, 2.85, 2.85]}, "by_charge": {"+1": {"nearest_atoms_Å": {"O": [2.24, 2.24, 2.25, 2.26, 2.28, 2.31, 2.69, 2.76, 2.77, 3.11], "Al": [3.08, 3.09]}, "guest_off_its_site_Å": 0.31, "largest_move_of_a_host_atom_Å": 0.52, "the_cell's_moment_μB": 0, "highest_filled_orbital": {"eV": -0.14, "percent_on_the_guest": 0}, "lowest_empty_orbital": {"eV": 4.17, "percent_on_the_guest": 71}}, "0": {"nearest_atoms_Å": {"O": [2.25, 2.27, 2.28, 2.28, 2.3, 2.34, 2.91, 2.99, 3.0], "Al": [2.94, 2.96, 3.09]}, "guest_off_its_site_Å": 0.59, "largest_move_of_a_host_atom_Å": 0.38, "the_cell's_moment_μB": 1, "moment_on_the_guest_μB": 0.63, "highest_filled_orbital": {"eV": 3.26, "percent_on_the_guest": 74}, "lowest_empty_orbital": {"eV": 4.58, "percent_on_the_guest": 18}}, "-1": {"is_settled": false, "nearest_atoms_Å": {"O": [2.23, 2.24, 2.26, 2.26, 2.35, 2.36, 2.93, 2.95], "Al": [2.92, 2.92, 3.05, 3.05]}, "guest_off_its_site_Å": 0.7, "largest_move_of_a_host_atom_Å": 0.34, "the_cell's_moment_μB": 0, "highest_filled_orbital": {"eV": 4.15, "percent_on_the_guest": 56}, "lowest_empty_orbital": {"eV": 4.79, "percent_on_the_guest": 12}}}}, "HSE06": {"moments_and_shares": "Hirshfeld's and Voronoi's, in our DFT code", "nearest_atoms_of_the_replaced_atom_Å": {"O": [2.49, 2.49, 2.5, 2.68, 2.68, 2.69, 2.69, 2.69, 2.69, 2.86, 2.88, 2.88]}, "by_charge": {"+1": {"nearest_atoms_Å": {"O": [2.23, 2.23, 2.23, 2.24, 2.24, 2.27, 2.74, 2.78, 2.78], "Al": [3.08, 3.08, 3.13]}, "guest_off_its_site_Å": 0.32, "largest_move_of_a_host_atom_Å": 0.52, "the_cell's_moment_μB": 0, "highest_filled_orbital": {"eV": -0.13, "percent_on_the_guest": 0}, "lowest_empty_orbital": {"eV": 5.42, "percent_on_the_guest": 50}}, "0": {"nearest_atoms_Å": {"O": [2.24, 2.25, 2.25, 2.26, 2.27, 2.3, 2.98, 3.03, 3.03], "Al": [2.92, 2.93, 3.09]}, "guest_off_its_site_Å": 0.63, "largest_move_of_a_host_atom_Å": 0.38, "the_cell's_moment_μB": 1, "moment_on_the_guest_μB": 0.68, "highest_filled_orbital": {"eV": 3.6, "percent_on_the_guest": 63}, "lowest_empty_orbital": {"eV": 5.66, "percent_on_the_guest": 10}}, "-1": {"nearest_atoms_Å": {"O": [2.24, 2.24, 2.25, 2.25, 2.35, 2.36, 2.98, 2.98], "Al": [2.9, 2.9, 3.05], "La": [3.03]}, "guest_off_its_site_Å": 0.74, "largest_move_of_a_host_atom_Å": 0.33, "the_cell's_moment_μB": 0, "highest_filled_orbital": {"eV": 4.69, "percent_on_the_guest": 48}, "lowest_empty_orbital": {"eV": 5.88, "percent_on_the_guest": 8}}}}, "DD-RSH-CAM": {"moments_and_shares": "Hirshfeld's and Voronoi's, in our DFT code", "nearest_atoms_of_the_replaced_atom_Å": {"O": [2.5, 2.51, 2.51, 2.68, 2.68, 2.68, 2.69, 2.69, 2.69, 2.86, 2.86, 2.87]}, "by_charge": {"+1": {"nearest_atoms_Å": {"O": [2.22, 2.22, 2.23, 2.23, 2.23, 2.28, 2.74, 2.77, 2.79], "Al": [3.08, 3.08, 3.12]}, "guest_off_its_site_Å": 0.33, "largest_move_of_a_host_atom_Å": 0.53, "the_cell's_moment_μB": 0, "highest_filled_orbital": {"eV": -0.14, "percent_on_the_guest": 0}, "lowest_empty_orbital": {"eV": 6.54, "percent_on_the_guest": 45}}, "0": {"nearest_atoms_Å": {"O": [2.24, 2.24, 2.24, 2.25, 2.27, 2.31, 2.98, 3.03], "Al": [2.91, 2.92, 3.09, 3.09]}, "guest_off_its_site_Å": 0.65, "largest_move_of_a_host_atom_Å": 0.37, "the_cell's_moment_μB": 1, "moment_on_the_guest_μB": 0.7, "highest_filled_orbital": {"eV": 3.77, "percent_on_the_guest": 65}, "lowest_empty_orbital": {"eV": 6.69, "percent_on_the_guest": 8}}, "-1": {"nearest_atoms_Å": {"O": [2.23, 2.3, 2.32, 2.34, 2.34, 2.35, 3.15, 3.17], "Al": [2.86, 2.87, 3.12, 3.14]}, "guest_off_its_site_Å": 0.69, "largest_move_of_a_host_atom_Å": 0.25, "the_cell's_moment_μB": 2, "moment_on_the_guest_μB": 1.29, "highest_filled_orbital": {"eV": 5.03, "percent_on_the_guest": 65}, "lowest_empty_orbital": {"eV": 6.75, "percent_on_the_guest": 3}}}}}, "structure": {"host": {"relaxed_in": "r²SCAN", "relaxed_by": "our DFT code", "cell": {"a": 5.369, "c": 13.111}, "sites": [["La", "6a", 0, 0, 0.25], ["Al", "6b", 0, 0, 0], ["O", "18e", 0.47, 0, 0.25]], "starting_structure": "a measured one from the Crystallography Open Database"}, "defect_in_r²SCAN": {"supercell_vectors_Å": [[-5.369, 3.1, 8.74], [-5.369, -3.1, -8.74], [0.0, -6.199, 8.74]], "the_16_nearest_atoms_from_the_guest_by_charge_Å": {"+1": [["O", -1.29, -0.28, -1.8], ["O", 0.11, -1.02, 1.99], ["O", -0.98, 2.02, 0.21], ["O", 1.19, -0.64, -1.8], ["O", -1.09, -2.0, 0.02], ["O", 2.28, 0.18, 0.29], ["O", -2.66, 0.07, 0.41], ["O", 0.27, 1.82, -2.06], ["O", 1.5, -2.33, 0.17], ["Al", -2.63, -1.33, -0.88], ["Al", 0.06, 0.23, -3.08], ["O", 1.32, 1.3, 2.5], ["Al", 0.07, -2.87, 1.28], ["Al", 2.72, -1.33, -0.87], ["O", 1.58, 2.74, 0.15], ["O", -1.43, 1.04, 2.63]], "0": [["O", -1.39, -0.06, -1.77], ["O", 0.0, -0.81, 2.13], ["O", -1.38, -1.8, 0.19], ["O", 1.23, -0.25, -1.91], ["O", 1.24, -1.93, 0.12], ["O", 2.27, 0.45, 0.35], ["O", -2.85, 0.4, 0.41], ["Al", -0.09, -2.61, 1.36], ["Al", 2.64, -1.02, -0.86], ["O", -1.36, 2.65, 0.17], ["O", 0.08, 2.17, -2.07], ["Al", -2.78, -1.02, -0.85], ["Al", -0.08, 0.55, -3.05], ["La", -0.1, -2.6, -1.99], ["O", 1.26, 1.56, 2.6], ["O", 1.36, 2.99, 0.21]], "-1, not settled": [["O", 0.71, 1.21, 1.73], ["O", 0.98, -2.01, -0.22], ["O", -0.47, -1.17, 1.88], ["O", 2.22, 0.36, -0.29], ["O", 0.65, -0.38, -2.23], ["O", -1.59, -1.69, -0.4], ["Al", 2.24, -1.18, -1.45], ["Al", -0.51, -2.77, 0.79], ["O", 0.97, 2.72, -0.45], ["O", -1.95, 1.07, 1.95], ["Al", -0.5, 0.4, 2.98], ["Al", 2.21, 1.96, 0.78], ["La", 2.17, -1.14, 1.87], ["O", -1.75, 2.7, -0.22], ["O", -3.31, 0.41, -0.33], ["O", -0.54, 2.03, -2.63]]}}}, "notes": {"on all the methods": ["Charges from +1 to −1 were calculated, in a supercell of 80 atoms whose images lie 10.7 Å apart. There, at one mean-value k-point, away from Γ, VASP relaxed 55 defect structures with PBEsol, and then, with r²SCAN, the best at each charge that the defect held. A relaxation stops, often at its first step in the second functional, once it is predicted to gain under 4 meV more in the first or 8 meV in the second (16 after its first step), and that gain is counted. One that runs out of steps may have up to 50 meV left. The size correction (after Kumagai and Oba) uses a static permittivity of 26 to 29 by axis. Of the structures in PBEsol, 36 began from random distortions, at charges of +1, 0 and −1. Where PBEsol left other forms near the best there, the lowest few were relaxed in r²SCAN too. Last, four in PBEsol began from the best structure of a nearby charge. That stage found no clearly lower state that is counted. Since the first supercell's size can decide between close structures, six more of them, at charges of +1, 0 and −1, were relaxed in r²SCAN in a larger one too. No clearly lower state came of that.", "Only the nearest neighbours are listed, so longer bonds may be left out.", "Every value leaves out spin–orbit coupling, which in r²SCAN hardly changes the host's gap.", "The host was relaxed with its symmetry kept. On a coarser k-mesh that both codes took, VASP's gap with the supercell's PAW files differs from our DFT code's in HSE06 by +0.005 eV (+0.1%), and in DD-RSH-CAM by +0.012 eV (+0.2%).", "DD-RSH-CAM's share of exact exchange comes from the electronic permittivity in r²SCAN, and wasn't made self-consistent. Fitted to the screening in the random-phase approximation on r²SCAN's bands, its inverse range is 1.53 Å⁻¹.", "The search can still miss a lower structure. In 91 settled defects of a random sample, twelve further random starting structures at each charge that they held lowered the least energy at some Fermi level by over 0.1 eV in 11, in r²SCAN's first supercell. The median of those falls was 0.4 eV (17% of the gap), and the largest 1.9 eV. Counting unstable charges too, 27 of 424 states fell by over 0.1 eV. This record's values include no such further random structures.", "To scale any error here, 0.1 eV is 1.9% of this crystal's gap in HSE06. The tests and other runs of ours that the methods' notes cite mostly used earlier builds of the programs."], "on r²SCAN": ["Aligned by the mean electrostatic potential, HSE06's valence-band top lies 0.78 eV below r²SCAN's, and its conduction-band bottom 0.14 eV above r²SCAN's, whose gap is 4.39 eV with the supercell's settings. Unless it is said below, a deep level stays put while those edges move, so its depth changes by that edge's shift.", "With r²SCAN, VASP also relaxed the states that are stable or nearly so in a larger supercell, of 200 atoms whose images lie 14.2 Å apart, and corrected them likewise. That changed their energies by −0.01 eV at +1, +0.09 eV at 0 and +0.10 eV at −1. The results include those changes, while the structures and the relaxation that follows a capture are the first cell's. Any other charge takes the change of the nearest one that was repeated. Counting from the valence-band top, the first cell alone gave (+1/0) at 4.35 eV; (0/−1) at 5.29 eV.", "At a charge of +1, it has 9 O at 2.24 to 2.77 Å, where La had 12 O at 2.52 to 2.85 Å (of which 3 O are now 3.11 to 3.17 Å away), and lies 0.3 Å off the site. At a charge of 0, with one unpaired electron and 81% of the atoms' spin on one Zr, it has 7 O at 2.25 to 2.91 Å, where La had 12 O at 2.52 to 2.85 Å (of which 5 O are now 2.99 to 3.30 Å away), and lies 0.6 Å off the site. At a charge of −1, it has 7 O at 2.23 to 2.93 Å, where La had 12 O at 2.52 to 2.85 Å (of which 5 O are now 2.95 to 3.40 Å away), and lies 0.7 Å off the site.", "At a charge of 0 the defect can capture a hole from the valence-band top, which frees 4.45 eV. The atoms then move, by 4.9 amu^½ Å in mass-weighted distance, and give 1.13 eV to phonons, so the emission peaks at 3.32 eV. Of that relaxation, 0.41 eV is the correction for the cell's size, mostly for the ions' polarisation beyond it. The motion and its forces are only those within the cell. By the forces that set off that motion, the phonons' mean energy is 56 meV, and so the Huang–Rhys factor is 20. That makes the band 0.59 eV wide at half its height in the cold, and 0.66 eV at 300 K. The two states' parabolas cross 2.4 eV up, which is the classical barrier to capture without light. Any error in HSE06's gap passes into these energies. Stiff modes rule the phonons' mean energy, so the Huang–Rhys factor is a lower bound. This isn't the light of a transition within Zr's own d or f shells, which wasn't calculated. The hole is taken from its band's edge, though by this method it first traps itself in this crystal, by 0.36 eV, which would lower the zero-phonon line by as much. In our tests of an earlier version of this method in GaN, emission peaks were 0.15 to 0.9 eV too low, or 4 to 26% of its gap.", "Where Zr has a partly filled d or f shell, its levels are less sure, since r²SCAN misplaces such a shell. The spin isn't settled, since in the first supercell, with two unpaired electrons the charge of −1 lies only about 0.04 eV higher than with none. Much of the conduction-band bottom lies on La, whose 4f levels r²SCAN misplaces, so the defect's levels are less sure than usual.", "O₂ is taken as no richer than at 1000 K and 1 bar, and all else is at 0 K. With the Fermi level less than 2.10 eV above the valence-band top its energy is below zero, so it would form until it had pushed the Fermi level back.", "The level (0/−1) lies inside r²SCAN's own conduction band, and would leave the gap if it moved with that edge to HSE06's. The level (0/−1) lies so near the conduction-band bottom that the charge −1 may not be stable. HSE06 often makes so wide a gap too narrow, by a few tenths of an eV or, in the widest, by over 2 eV, so levels may lie further from one edge or both than is given, and one just inside the true gap may be missed. The edges' error also passes into the formation energies of charged states, and of those with a shallow or localised carrier.", "The chemical potentials rest on energies at 0 K in r²SCAN, by our DFT code, of the elements, the host and any competing phases, each relaxed within its symmetry and searched for lower magnetic states in small cells. Those phases were picked from lists of known and predicted crystals by earlier calculations and learned potentials' estimates, so one may have been missed. Unmeasured cells that seem to be only the host with a little of the guest weren't counted."], "on HSE06": ["Our DFT code then relaxed the perfect cell and five of the defect's structures in HSE06, on the same lattice. The perfect cell's atoms moved by up to 0.03 Å, which gained 0.03 eV, and the defect's structures were given the same moves beforehand. The valence-band top and the gap of 5.48 eV are HSE06's by our DFT code for the crystal's own cell, whose atoms were relaxed likewise, but on a k-mesh and with its symmetry kept. That widened the gap by 0.16 eV.", "At each structure's end our DFT code searched for a lower electronic state, with the net spin free. The atoms were held in that search, so it can miss a state that is lower only once they have moved. For the states that count it found none more than 0.03 eV lower.", "At a charge of −1 the defect was also relaxed from the structure and spin that it has in DD-RSH-CAM, which gave no clearly lower state that it holds tightly.", "With r²SCAN, VASP also relaxed the states that are stable or nearly so in a larger supercell, of 200 atoms whose images lie 14.2 Å apart, and corrected them likewise. That changed their energies by −0.01 eV at +1, +0.09 eV at 0 and +0.10 eV at −1. HSE06 wasn't run in that cell, and its energies at those charges are given the same changes. Any other charge takes the change of the nearest one that was repeated.", "As the Fermi level rises through the gap, the defect's charge goes from +1 to 0, then −1. (+1/0) lies 4.48 eV above the valence-band top and 1.00 eV below the conduction-band bottom. (0/−1) lies 5.41 eV above the valence-band top and 0.07 eV below the conduction-band bottom.", "Counting from the valence-band top, the study from r²SCAN's energies, in HSE06's gap of 5.32 eV on r²SCAN's structure, has (+1/0) at 4.45 eV; (0/−1) at 5.30 eV.", "At a charge of +1, it has 9 O at 2.23 to 2.78 Å, where La had 12 O at 2.49 to 2.87 Å (of which 3 O are now 3.14 to 3.19 Å away), and lies 0.3 Å off the site. At a charge of 0, with one unpaired electron and 68% of the atoms' spin on one Zr, it has 7 O at 2.24 to 2.98 Å, where La had 12 O at 2.49 to 2.87 Å (of which 5 O are now 3.03 to 3.34 Å away), and lies 0.6 Å off the site. At a charge of −1, it has 7 O at 2.24 to 2.98 Å, where La had 12 O at 2.49 to 2.87 Å (of which 5 O are now 2.98 to 3.43 Å away), and lies 0.7 Å off the site.", "The defect's own relaxation in HSE06 gained 0.02 eV at +1, 0.02 eV at 0 and 0.03 eV at −1.", "At a charge of 0 the defect can capture a hole from the valence-band top, which frees 4.48 eV. The atoms then move, by 5.3 amu^½ Å in mass-weighted distance, and give 1.22 eV to phonons, so the emission peaks at 3.26 eV. Of that relaxation, 0.43 eV is the correction for the cell's size, mostly for the ions' polarisation beyond it. The motion and its forces are only those within the cell. By the forces that set off that motion, the phonons' mean energy is 57 meV, and so the Huang–Rhys factor is 21. That makes the band 0.62 eV wide at half its height in the cold, and 0.69 eV at 300 K. The two states' parabolas cross 2.2 eV up, which is the classical barrier to capture without light. Any error in HSE06's gap passes into these energies. Stiff modes rule the phonons' mean energy, so the Huang–Rhys factor is a lower bound. This isn't the light of a transition within Zr's own d or f shells, which wasn't calculated. This hybrid's light, as it's calculated here, wasn't checked against measurement.", "Where Zr has a partly filled d or f shell, its levels are less sure, since its starting structures and spins come from semilocal functionals, and a hybrid too can misplace such a shell. Much of the conduction-band bottom lies on La, whose 4f levels r²SCAN misplaces, so the defect's levels are less sure than usual.", "The level (0/−1) lies so near the conduction-band bottom that the charge −1 may not be stable. HSE06 often makes so wide a gap too narrow, by a few tenths of an eV or, in the widest, by over 2 eV, so levels may lie further from one edge or both than is given, and one just inside the true gap may be missed."], "on DD-RSH-CAM": ["Our DFT code then relaxed the perfect cell and four of the defect's structures in DD-RSH-CAM, on the same lattice. The perfect cell's atoms moved by up to 0.02 Å, which gained 0.02 eV, and the defect's structures were given the same moves beforehand. The valence-band top and the gap of 6.42 eV are DD-RSH-CAM's by our DFT code for the crystal's own cell, whose atoms were relaxed likewise, but on a k-mesh and with its symmetry kept. That widened the gap by 0.10 eV. DD-RSH-CAM's share of exact exchange falls from 100% at short range to 23% at long range, which is the inverse of the crystal's electronic permittivity, and is half way between at 0.3 Å.", "At each structure's end our DFT code searched for a lower electronic state, with the net spin free. The atoms were held in that search, so it can miss a state that is lower only once they have moved. For the states that count it found none more than 0.03 eV lower.", "With r²SCAN, VASP also relaxed the states that are stable or nearly so in a larger supercell, of 200 atoms whose images lie 14.2 Å apart, and corrected them likewise. That changed their energies by −0.01 eV at +1, +0.09 eV at 0 and +0.10 eV at −1. DD-RSH-CAM wasn't run in that cell, and its energies at those charges are given the same changes. Any other charge takes the change of the nearest one that was repeated.", "As the Fermi level rises through the gap, the defect's charge goes from +1 to 0, then −1. (+1/0) lies 5.06 eV above the valence-band top and 1.35 eV below the conduction-band bottom. (0/−1) lies 6.15 eV above the valence-band top and 0.27 eV below the conduction-band bottom.", "Counting from the valence-band top, the study from r²SCAN's energies, in HSE06's gap of 5.3 eV, has (+1/0) at 4.45 eV; (0/−1) at 5.30 eV. That puts (+1/0) 0.87 eV and (0/−1) 0.02 eV below HSE06's conduction-band bottom.", "At a charge of +1, it has 9 O at 2.22 to 2.79 Å, where La had 12 O at 2.51 to 2.86 Å (of which 3 O are now 3.15 to 3.20 Å away), and lies 0.3 Å off the site. At a charge of 0, with one unpaired electron and 70% of the atoms' spin on one Zr, it has 7 O at 2.24 to 2.98 Å, where La had 12 O at 2.51 to 2.86 Å (of which 5 O are now 3.03 to 3.34 Å away), and lies 0.6 Å off the site. At a charge of −1, with two unpaired electrons and 65% of the atoms' spin on one Zr, it has 6 O at 2.23 to 2.35 Å, where La had 12 O at 2.51 to 2.86 Å (of which 6 O are now 3.15 to 3.32 Å away), and lies 0.7 Å off the site.", "The defect's own relaxation in DD-RSH-CAM gained 0.03 eV at +1, 0.05 eV at 0 and 0.04 eV at −1.", "At a charge of 0 the defect can capture a hole from the valence-band top, which frees 5.06 eV. The atoms then move, by 5.5 amu^½ Å in mass-weighted distance, and give 1.22 eV to phonons, so the emission peaks at 3.85 eV. Of that relaxation, 0.44 eV is the correction for the cell's size, mostly for the ions' polarisation beyond it. The motion and its forces are only those within the cell. By the forces that set off that motion, the phonons' mean energy is 63 meV. That makes the band 0.65 eV wide at half its height in the cold, and 0.71 eV at 300 K. The two states' parabolas cross 3.0 eV up, which is the classical barrier to capture without light. Any error in DD-RSH-CAM's gap passes into these energies. Stiff modes rule the phonons' mean energy, and far softer ones the atoms' motion, so that Huang–Rhys factor can't be trusted. This isn't the light of a transition within Zr's own d or f shells, which wasn't calculated. This hybrid's light, as it's calculated here, wasn't checked against measurement.", "Where Zr has a partly filled d or f shell, its levels are less sure, since its starting structures and spins come from semilocal functionals, and a hybrid too can misplace such a shell. Much of the conduction-band bottom lies on La, whose 4f levels r²SCAN misplaces, so the defect's levels are less sure than usual.", "In our tests on oxides of Zn, Cd or main-group metals, DD-RSH-CAM's gap was usually wider than the measured one, in nine of them by 0.7 eV on average. So this gap may be too wide, and levels may lie nearer one edge or both than is given."]}, "run_times": ["HSE06 single point, with a search for lower states, in our DFT code, 2 runs (80 atoms): 216 to 240 s each on 8 vCPUs (AMD EPYC, Intel Xeon).", "HSE06 relaxation, with a search for lower states, in our DFT code, 6 runs (80 atoms): 300 to 2,539 s each on 8 vCPUs (AMD EPYC, Intel Xeon).", "HSE06 band edges of the host in our DFT code (10 atoms): 9 s on 16 vCPUs (AMD EPYC).", "HSE06 relaxation of the host's own cell in our DFT code (10 atoms): 35 s on 8 vCPUs (Intel Xeon).", "HSE06 band edges of the host in our DFT code (10 atoms): 36 s on 8 vCPUs (Intel Xeon).", "DD-RSH-CAM single point, with a search for lower states, in our DFT code, 2 runs (80 atoms): 236 to 349 s each on 8 vCPUs (AMD EPYC, Intel Xeon).", "DD-RSH-CAM relaxation, with a search for lower states, in our DFT code, 5 runs (80 atoms): 354 to 5,074 s each on 8 vCPUs (AMD EPYC, Intel Xeon).", "DD-RSH-CAM band edges of the host in our DFT code (10 atoms): 19 s on 16 vCPUs (AMD EPYC).", "DD-RSH-CAM relaxation of the host's own cell in our DFT code (10 atoms): 54 s on 8 vCPUs (Intel Xeon).", "DD-RSH-CAM band edges of the host in our DFT code (10 atoms): 38 s on 8 vCPUs (AMD EPYC).", "HSE06 single point of a reference in our DFT code, 2 runs (2 to 4 atoms): 41 to 67 s each on 8 vCPUs (AMD EPYC).", "r²SCAN single point, with a search for lower states, in our DFT code, 4 runs (80 atoms): 42 to 215 s each on 8 vCPUs (AMD EPYC, Intel Xeon).", "r²SCAN single point of a reference in our DFT code, 2 runs (2 to 4 atoms): 5 to 8 s each on 8 vCPUs (AMD EPYC).", "G₀W₀ of the host in our DFT code (10 atoms): 23 s on 16 vCPUs (Intel Xeon).", "G₀W₀ of a doped supercell in our DFT code, 2 runs (80 atoms): 104 to 114 s each on 16 vCPUs (AMD EPYC, Intel Xeon)."]}